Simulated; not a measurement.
{"material": "amorphous SiO₂/largely crystalline HfO₂ with an oxide layer of 75% Be and 25% Li", "family": "dipole layers between amorphous silica and largely crystalline hafnia", "design": {"dopant": "Li", "codopant": "Be", "share": 75}, "added_cations_1e14_per_cm2": {"Be": 5.44, "Li": 1.81}, "method": "Learned potentials made this structure. NEP89 quenched the two films, and PET-MAD relaxed them, and then, with every mass set to 25 u, melted the middle of the stack at 5000 K, held it at 3200 K for 4.5 ps, cooled it to 1400 K in 9 ps and then to 100 K, and relaxed it. r²SCAN at 500 eV (PAW, Γ point, dipole correction) then relaxed it for up to 12 steps, towards 0.12 eV/Å. Atoms tagged 0 stayed where the potentials put them, and those tagged 2 moved as one body. The undoped stacks' and crystalline oxides' values were calculated beforehand in the DFT code, with the same PAW files. A threshold shift is the vacuum step of a blank, which is the same stack with a layer of HfO₂, less this stack's.", "check_against_measurements": "This method missed its check: for six elements, differences between mean shifts were 0.32 V off, where 0.25 was allowed and predicting no change gives 0.44. That supports a large change's direction, and not its size. The other quantities are unchecked. No measured shift was compared for Be. No measured shift was compared for Li.", "limits": "There is no silicon channel, gate metal or fixed charge, and the layer was put at the interface by hand. The potentials have no explicit long-range electrostatics. PET-MAD's energies favour large dipoles more than r²SCAN's do, so it probably exaggerates differences between layers. The slab's free faces can set its gap. The melt's height is fixed by an assumed volume for each oxide, which the added thickness mostly repeats.", "note": "This is one small glass. Its step scatters from glass to glass by 0.6 to 1.2 V, depending on the layer, so only the mean of many is a prediction. A state's shares are as the DFT code divides it among the atoms, and another division would give other shares.", "zero_of_the_shifts": "The blank only adds HfO₂ to HfO₂, which should shift nothing, yet its vacuum step lies 0.26 ± 0.05 V from that of the stack with no layer, for an unknown cause. So the zero of these shifts is unsure by about that much, and those from the blank were mostly more negative than the measured ones. This layer's mean shift is negative from the blank and positive from the stack with no layer, so the calculation doesn't show which way it moves a threshold.", "threshold_shift_of_all_cells_V": {"mean": -0.21, "standard_error": 0.079, "cells": 128, "mean_from_the_stack_with_no_layer": 0.055}, "r2SCAN": {"vacuum_step_hafnia_less_silica_eV": -1.395, "slab_gap_eV": 4.217, "highest_filled_state_shares": {"O": 0.94, "Si": 0.01, "Hf": 0.03, "Be": 0.03, "Li": 0.0}, "lowest_empty_state_shares": {"O": 0.39, "Si": 0.0, "Hf": 0.6, "Be": 0.0, "Li": 0.0}, "threshold_shift_V": -0.193, "largest_force_left_eV_per_angstrom": 0.078, "dopants": {"Be": {"effective_coordination_number": 3.22, "oxygen_bond_angstrom": 1.599, "share_of_its_oxygens_on_Si": 0.21, "share_of_its_oxygens_on_Hf": 0.84}, "Li": {"effective_coordination_number": 3.0, "oxygen_bond_angstrom": 1.996, "share_of_its_oxygens_on_Si": 0.29, "share_of_its_oxygens_on_Hf": 0.71}}, "Si_O_Si_bridges": 44, "oxygens_on_one_Si": 8, "O_O_bonds": 0}, "structure_from_the_learned_potentials": {"cell_angstrom": [10.5, 10.5, 28.0], "elements": "O Si O O Si O O O O O O O Si Si O O Si Si O O Si O O O O O O Si Si O Si Si O Si Si Si O Si O O O Si Si O O O O O Si Si O O Si Si O O O O O O Si O O O O Si O O O O Si O O O O Hf O O Hf O O O O O O O Hf O O O O O O Hf O O O O Hf O O O Hf Hf O O Hf Hf O O O O O O O O Hf O Hf O Hf Hf O Hf O Hf O Hf O Hf Hf O Hf O O Hf O Hf Hf O O Hf O Hf O Be Be Be Li O Li Be O O O Be Be O O", "tags": "111010100010011100000100100111111011000101011111000100100001010010110010122222112211112221212122112212111122211111121222122221212111212122211211111111111111111", "positions_angstrom": [[2.715, 5.498, 10.26], [2.65, 6.582, 11.444], [10.362, 1.54, 10.809], [10.174, 3.996, 5.427], [4.803, 0.284, 11.366], [6.128, 1.006, 5.905], [5.652, 1.277, 10.396], [4.032, 7.667, 8.528], [0.287, 7.834, 7.743], [8.171, 8.088, 8.092], [4.315, 9.502, 10.537], [9.475, 1.37, 5.818], [5.433, 10.312, 6.799], [3.149, 4.069, 9.699], [9.937, 8.636, 10.049], [8.576, 10.225, 11.631], [9.619, 8.668, 8.493], [2.504, 10.096, 7.061], [2.319, 4.42, 5.806], [2.261, 8.677, 6.259], [0.765, 8.012, 6.199], [6.963, 7.019, 10.19], [1.303, 0.606, 6.688], [10.314, 9.224, 5.588], [8.761, 7.562, 12.072], [5.412, 8.695, 6.482], [7.575, 3.194, 5.729], [1.61, 4.466, 13.126], [5.028, 6.825, 13.542], [4.364, 3.562, 10.666], [7.381, 6.797, 11.754], [8.771, 1.225, 11.073], [10.116, 4.116, 10.022], [4.936, 7.294, 7.224], [4.067, 2.83, 12.1], [0.538, 3.01, 10.74], [6.409, 2.52, 8.031], [6.594, 1.3, 9.092], [6.242, 6.45, 7.671], [1.949, 2.982, 9.936], [8.523, 5.543, 8.651], [9.514, 8.899, 11.588], [10.264, 0.127, 6.472], [8.101, 1.311, 9.606], [0.636, 3.497, 12.264], [3.513, 1.286, 11.827], [7.473, 5.208, 12.013], [6.368, 7.406, 12.851], [9.132, 2.937, 6.136], [0.816, 5.0, 6.059], [6.099, 10.469, 8.282], [2.315, 7.941, 10.606], [6.217, 2.586, 6.406], [9.75, 4.507, 8.525], [1.57, 6.001, 12.521], [9.269, 3.171, 7.74], [0.504, 5.069, 7.657], [4.152, 6.164, 6.348], [0.719, 6.55, 5.495], [4.0, 6.786, 12.278], [3.755, 4.588, 6.578], [4.506, 2.551, 17.168], [2.544, 9.824, 8.653], [3.454, 4.271, 8.142], [0.26, 9.169, 12.526], [7.463, 6.754, 8.664], [5.423, 2.606, 13.006], [8.114, 2.298, 12.075], [3.888, 0.28, 6.658], [4.923, 3.544, 6.08], [3.303, 8.708, 9.56], [9.679, 10.195, 7.935], [1.547, 0.908, 18.219], [2.802, 2.433, 20.553], [0.076, 2.424, 20.748], [4.206, 7.674, 21.043], [2.834, 0.676, 22.504], [8.086, 0.676, 22.504], [10.432, 0.516, 17.049], [5.203, 5.404, 14.316], [0.07, 5.921, 20.752], [8.08, 4.175, 22.518], [5.565, 10.445, 12.708], [9.206, 2.261, 17.007], [6.642, 7.631, 18.826], [8.495, 3.688, 14.555], [9.453, 4.171, 21.043], [2.83, 4.173, 22.513], [0.396, 0.67, 22.562], [9.362, 4.266, 18.96], [2.794, 5.919, 20.556], [6.787, 4.132, 18.171], [8.044, 5.919, 20.558], [7.733, 6.099, 18.389], [8.053, 2.435, 20.557], [0.077, 9.419, 20.744], [6.806, 0.885, 18.26], [0.593, 7.735, 15.05], [1.544, 2.424, 22.135], [8.083, 7.672, 22.508], [2.873, 6.383, 16.176], [5.642, 7.679, 22.573], [7.813, 9.419, 18.486], [2.705, 8.337, 15.536], [3.756, 9.72, 16.706], [6.53, 9.255, 16.814], [4.206, 4.175, 21.042], [6.795, 2.427, 22.14], [5.323, 9.424, 20.751], [4.929, 5.572, 17.118], [9.267, 0.518, 18.899], [4.052, 4.2, 18.967], [9.208, 7.67, 18.826], [1.621, 3.962, 17.973], [3.074, 3.774, 12.934], [0.392, 7.672, 22.568], [7.216, 3.663, 13.133], [5.646, 0.675, 22.565], [9.458, 7.67, 21.04], [5.639, 4.175, 22.572], [10.262, 7.318, 16.84], [4.212, 0.677, 21.039], [2.831, 7.672, 22.51], [6.79, 5.924, 22.143], [5.327, 2.428, 20.75], [8.008, 2.563, 18.5], [5.32, 5.927, 20.757], [2.696, 9.602, 18.472], [2.801, 9.423, 20.555], [10.145, 3.486, 15.565], [2.936, 5.854, 18.167], [1.214, 9.024, 17.183], [1.543, 9.42, 22.135], [9.064, 9.377, 16.703], [8.053, 9.422, 20.556], [2.902, 2.488, 18.423], [0.389, 4.171, 22.569], [9.463, 0.672, 21.038], [6.793, 9.424, 22.137], [4.021, 0.621, 18.911], [9.957, 5.188, 16.709], [1.539, 5.919, 22.139], [3.638, 7.738, 18.752], [5.344, 0.61, 16.863], [1.126, 4.412, 14.62], [5.213, 4.12, 17.734], [5.691, 1.065, 13.695], [0.246, 4.863, 18.091], [5.302, 7.772, 17.513], [8.129, 7.05, 16.535], [1.848, 10.41, 12.522], [4.425, 5.902, 15.683], [2.282, 9.217, 13.89], [0.984, 6.395, 18.202], [5.982, 1.108, 15.149], [7.748, 8.521, 16.195], [0.87, 8.569, 13.763], [4.536, 7.717, 14.816], [0.515, 1.579, 15.528]]}, "structure_after_r2SCAN": {"cell_angstrom": [10.5, 10.5, 28.0], "elements": "O Si O O Si O O O O O O O Si Si O O Si Si O O Si O O O O O O Si Si O Si Si O Si Si Si O Si O O O Si Si O O O O O Si Si O O Si Si O O O O O O Si O O O O Si O O O O Si O O O O Hf O O Hf O O O O O O O Hf O O O O O O Hf O O O O Hf O O O Hf Hf O O Hf Hf O O O O O O O O Hf O Hf O Hf Hf O Hf O Hf O Hf O Hf Hf O Hf O O Hf O Hf Hf O O Hf O Hf O Be Be Be Li O Li Be O O O Be Be O O", "tags": "111010100010011100000100100111111011000101011111000100100001010010110010122222112211112221212122112212111122211111121222122221212111212122211211111111111111111", "positions_angstrom": [[2.694, 5.496, 10.252], [2.729, 6.596, 11.42], [10.343, 1.599, 10.91], [10.174, 3.996, 5.427], [4.81, 0.304, 11.369], [6.128, 1.006, 5.905], [5.636, 1.296, 10.384], [4.032, 7.667, 8.528], [0.287, 7.834, 7.743], [8.171, 8.088, 8.092], [4.341, 9.523, 10.526], [9.475, 1.37, 5.818], [5.433, 10.312, 6.799], [3.141, 4.069, 9.696], [9.97, 8.683, 10.043], [8.626, 10.223, 11.687], [9.619, 8.668, 8.493], [2.504, 10.096, 7.061], [2.319, 4.42, 5.806], [2.261, 8.677, 6.259], [0.765, 8.012, 6.199], [7.007, 7.001, 10.199], [1.303, 0.606, 6.688], [10.314, 9.224, 5.588], [8.9, 7.528, 12.038], [5.412, 8.695, 6.482], [7.575, 3.194, 5.729], [1.696, 4.545, 13.122], [5.158, 6.853, 13.443], [4.382, 3.576, 10.63], [7.508, 6.779, 11.734], [8.754, 1.242, 11.147], [10.105, 4.131, 10.029], [4.936, 7.294, 7.224], [4.11, 2.856, 12.073], [0.532, 3.058, 10.781], [6.409, 2.52, 8.031], [6.594, 1.3, 9.092], [6.242, 6.45, 7.671], [1.938, 2.99, 9.964], [8.523, 5.543, 8.651], [9.597, 8.917, 11.598], [10.264, 0.127, 6.472], [8.086, 1.314, 9.669], [0.663, 3.616, 12.284], [3.528, 1.318, 11.823], [7.576, 5.195, 12.043], [6.498, 7.448, 12.788], [9.132, 2.937, 6.136], [0.816, 5.0, 6.059], [6.099, 10.469, 8.282], [2.361, 7.956, 10.613], [6.217, 2.586, 6.406], [9.75, 4.507, 8.525], [1.677, 6.085, 12.549], [9.269, 3.171, 7.74], [0.504, 5.069, 7.657], [4.152, 6.164, 6.348], [0.719, 6.55, 5.495], [4.14, 6.739, 12.174], [3.755, 4.588, 6.578], [4.893, 2.678, 17.171], [2.544, 9.824, 8.653], [3.454, 4.271, 8.142], [0.357, 9.207, 12.521], [7.463, 6.754, 8.664], [5.452, 2.641, 12.993], [8.082, 2.292, 12.171], [3.888, 0.28, 6.658], [4.923, 3.544, 6.08], [3.326, 8.726, 9.557], [9.679, 10.195, 7.935], [1.945, 1.053, 18.139], [3.212, 2.566, 20.557], [0.487, 2.558, 20.752], [4.616, 7.807, 21.047], [3.245, 0.809, 22.508], [8.496, 0.81, 22.508], [10.774, 0.649, 17.038], [5.359, 5.453, 14.262], [0.48, 6.054, 20.756], [8.49, 4.308, 22.523], [5.58, 10.479, 12.712], [9.589, 2.42, 17.099], [7.041, 7.734, 18.835], [8.589, 3.761, 14.603], [9.863, 4.305, 21.048], [3.24, 4.306, 22.518], [0.806, 0.803, 22.567], [9.725, 4.404, 18.977], [3.204, 6.052, 20.56], [7.138, 4.294, 18.151], [8.454, 6.052, 20.562], [8.157, 6.216, 18.399], [8.463, 2.568, 20.562], [0.487, 9.552, 20.748], [7.184, 1.023, 18.231], [0.875, 7.857, 15.036], [1.954, 2.557, 22.14], [8.493, 7.805, 22.513], [3.14, 6.573, 16.193], [6.052, 7.812, 22.577], [8.186, 9.557, 18.499], [2.963, 8.515, 15.477], [4.088, 9.851, 16.666], [6.867, 9.373, 16.82], [4.616, 4.309, 21.047], [7.205, 2.56, 22.144], [5.733, 9.557, 20.755], [5.186, 5.655, 17.051], [9.653, 0.625, 18.909], [4.445, 4.332, 18.974], [9.608, 7.82, 18.828], [1.995, 4.089, 18.003], [3.131, 3.821, 12.89], [0.802, 7.806, 22.572], [7.242, 3.718, 13.228], [6.056, 0.809, 22.57], [9.868, 7.803, 21.044], [6.049, 4.308, 22.576], [10.613, 7.434, 16.846], [4.622, 0.81, 21.043], [3.241, 7.805, 22.515], [7.2, 6.058, 22.147], [5.738, 2.561, 20.754], [8.328, 2.718, 18.531], [5.73, 6.06, 20.761], [3.07, 9.729, 18.454], [3.211, 9.556, 20.559], [10.292, 3.582, 15.538], [3.282, 5.981, 18.171], [1.559, 9.147, 17.185], [1.953, 9.553, 22.14], [9.396, 9.528, 16.702], [8.463, 9.556, 20.56], [3.291, 2.622, 18.423], [0.799, 4.304, 22.574], [9.873, 0.805, 21.042], [7.203, 9.557, 22.142], [4.406, 0.736, 18.901], [10.237, 5.292, 16.728], [1.949, 6.052, 22.144], [4.019, 7.868, 18.754], [5.695, 0.714, 16.839], [1.29, 4.503, 14.638], [5.554, 4.251, 17.712], [5.797, 1.127, 13.653], [0.603, 4.971, 18.066], [5.665, 7.858, 17.542], [8.48, 7.199, 16.545], [1.888, 10.58, 12.508], [4.624, 6.01, 15.649], [2.452, 9.407, 13.85], [1.32, 6.491, 18.194], [6.235, 1.213, 15.083], [8.098, 8.66, 16.203], [1.075, 8.688, 13.74], [4.687, 7.803, 14.665], [0.687, 1.68, 15.444]]}, "run_times": ["melt and quench of 2 cells with the learned potential PET-MAD, 64 runs (159 atoms): 2,230 to 5,603 s each on 4 vCPUs (AMD EPYC, Intel Xeon).", "r²SCAN relaxation, 128 runs (159 atoms): 107 to 1,411 s each on 16 vCPUs (AMD EPYC, Intel Xeon).", "HSE06 single point, 4 runs (159 atoms): 487 to 757 s each on 16 vCPUs (AMD EPYC, Intel Xeon)."]}